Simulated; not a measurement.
{"material": "amorphous Sn₅₆Zn₄₄ oxide", "family": "amorphous oxide semiconductors", "design": {"base": "Zn", "second": "Sn", "second_percent": 56, "third": null, "third_percent": 0, "fourth": null, "fourth_percent": 0}, "nominal_atomic_percent": {"O": 60.94, "Sn": 21.88, "Zn": 17.19}, "method": "One cell of this glass, which learned potentials quenched from the melt and DFT then relaxed. One cell's values scatter about the glass's. Springs kept the hot anions from pairing. So fast a quench leaves more disorder than a real glass has, and the composition may really crystallise or unmix. VASP then calculated the cells in r²SCAN+rVV10 at one k-point, without spin. A cell counts as relaxed if no force is over 0.15 eV/Å. A learned potential proposes how the ions follow a strain or a field, and directions in which it slides are pinned. That can leave one cell's modulus a fifth too high. The moduli are Voigt's averages, an upper bound. Neighbours are counted within 1.32 times the cation's usual distance to its three nearest anions, and their means are over the cations. The mean bond length averages each kind of bond's median. The formation energy is from the elements' crystals and molecules, whose runs had their own cutoff and k-meshes, with no correction. The electrons' responses are plain r²SCAN's. ε∞ is from our DFT code, by perturbation theory on a 3×3×3 mesh, with the cells as VASP had relaxed them. The ions' part of κ is VASP's, with Born charges from a finite field at one k-point. The spectrum is VASP's, of independent electrons on a 3×3×3 mesh, with the empty bands raised by HSE06's shift. Tauc's line is fitted where α is 30,000 to 200,000 per cm, and no gap is given where it ends well below the cells' lowest transitions. The index is at 633 nm, from our DFT code's ε∞, with that spectrum's dispersion.", "check_against_measurements": {"summary": "Against measurements on dense films and bulk glasses of oxides and oxynitrides, this method's mean error, and its root-mean-square error in a change, were: density 1% low and 5% (45 cases); Young's modulus 18% low and 21% (29 cases); index 1% high and 3% (34 cases); dielectric constant κ 3% low and 37% (76 cases); Tauc gap 13% low and 23% (31 cases, and 1 with no value). Over amorphous materials of all sorts, they were 1% high and 2% for 50 bond lengths, and 1% high and 13% for 53 coordination numbers. No formation energy or thermal conductivity was compared. Those cases had ε∞ from VASP's finite field at one k-point, so the index and κ with our DFT code's ε∞ haven't been compared with measurements.", "properties": {"density": {"bar": "met", "least_change_taken_as_resolved": "12%"}, "Young's modulus": {"bar": "missed, with an error in a change of 21% (23% among films), against a bar of 11% and 64% for predicting no change", "least_change_taken_as_resolved": "26%"}, "refractive index": {"bar": "missed, with an error in a change of 4.1% among films, against a bar of 3.5% and 19% for predicting no change", "least_change_taken_as_resolved": "7%"}, "dielectric constant κ": {"bar": "missed, with an error in a change of 37% (45% among films), against a bar of 15% and 90% for predicting no change", "least_change_taken_as_resolved": "57%"}, "mean bond length": {"bar": "missed, with an error in a change of 2.7% among films, against a bar of 2% and 22% for predicting no change", "least_change_taken_as_resolved": "4%"}, "mean coordination number": {"bar": "missed, with an error in a change of 13% (15% among films), against a bar of 10% and 69% for predicting no change", "least_change_taken_as_resolved": "17%"}}}, "atoms_in_the_cell": {"O": 61, "Sn": 22, "Zn": 17}, "density_g_per_cm3": 6.317, "youngs_modulus_gpa": 117.172, "mean_coordination": 5.282, "mean_bond_length_angstrom": 2.054, "formation_energy_ev_per_atom": -1.683, "static_dielectric_constant": 13.756, "refractive_index": 2.137, "bulk_modulus_gpa": 111.779, "shear_modulus_gpa": 44.206, "electronic_dielectric_constant": 4.321, "hse06_gap_between_levels_at_gamma_ev": 1.804, "failures": [], "structure_from_the_learned_potential": {"cubic_cell_side_angstrom": 10.74, "positions_angstrom": {"O": [[7.858, 1.713, 5.077], [2.877, 2.469, 6.952], [8.612, 4.085, 4.558], [4.507, 6.973, 4.7], [3.844, 4.279, 9.173], [7.69, 10.003, 3.253], [9.558, 6.784, 7.107], [3.735, 1.531, 9.444], [8.361, 8.882, 0.921], [1.861, 6.911, 10.249], [6.409, 10.163, 8.879], [10.11, 6.521, 9.946], [4.987, 5.917, 1.94], [3.027, 10.317, 2.998], [2.212, 5.187, 7.225], [2.663, 5.196, 4.087], [8.574, 4.3, 10.225], [1.035, 10.172, 8.58], [10.248, 4.37, 7.644], [8.072, 1.302, 10.284], [6.172, 2.725, 9.229], [0.089, 9.401, 2.76], [2.784, 7.642, 2.36], [10.416, 1.172, 0.911], [0.286, 1.928, 9.104], [4.655, 3.023, 1.318], [5.824, 8.772, 0.066], [0.19, 5.718, 4.88], [0.455, 9.414, 0.198], [5.643, 1.423, 6.92], [3.27, 9.329, 0.266], [5.68, 4.415, 3.886], [9.213, 8.995, 8.577], [4.56, 6.635, 9.993], [9.337, 7.981, 4.633], [4.616, 7.033, 7.326], [0.65, 1.352, 3.842], [1.602, 7.647, 7.776], [4.926, 9.86, 5.261], [7.098, 6.59, 5.387], [3.958, 9.815, 7.998], [2.47, 4.566, 1.309], [8.825, 1.614, 7.552], [3.192, 2.597, 3.565], [10.293, 10.087, 6.06], [2.324, 1.575, 1.01], [1.881, 8.31, 4.735], [5.002, 4.412, 6.606], [7.973, 6.305, 2.702], [7.737, 4.403, 7.317], [5.711, 1.377, 3.598], [5.395, 0.532, 0.927], [10.446, 3.833, 1.247], [2.216, 0.037, 5.759], [5.426, 8.389, 2.689], [1.392, 4.059, 9.788], [7.619, 3.133, 1.836], [0.141, 6.52, 2.031], [7.249, 6.777, 8.613], [0.308, 2.388, 6.303], [7.243, 9.576, 6.405]], "Sn": [[8.882, 5.554, 8.645], [4.354, 7.613, 0.906], [4.637, 2.921, 7.927], [4.024, 1.203, 2.337], [1.339, 6.646, 3.586], [9.615, 2.575, 10.483], [8.995, 8.604, 6.505], [7.156, 1.176, 8.434], [1.248, 3.369, 7.868], [0.313, 8.299, 9.321], [7.07, 2.978, 3.72], [3.811, 8.707, 3.972], [0.75, 10.183, 4.44], [6.135, 6.497, 3.557], [6.756, 0.007, 4.792], [6.297, 5.857, 7.063], [3.91, 4.368, 2.759], [0.774, 5.473, 0.455], [9.106, 3.147, 6.262], [4.609, 10.332, 9.917], [3.099, 3.147, 10.666], [3.141, 6.327, 8.724]], "Zn": [[5.479, 8.879, 7.163], [6.648, 9.727, 1.626], [0.713, 2.228, 2.186], [1.222, 0.469, 10.291], [1.752, 9.191, 1.598], [6.456, 2.323, 0.451], [3.611, 5.523, 5.756], [7.577, 8.562, 9.794], [9.0, 6.037, 4.614], [9.643, 10.227, 1.142], [2.175, 9.424, 7.214], [10.564, 0.604, 7.556], [3.975, 0.47, 6.488], [8.547, 4.861, 1.508], [0.627, 6.255, 6.645], [1.954, 2.113, 5.085], [8.907, 8.32, 2.787]]}}, "structure_relaxed_by_dft": {"cubic_cell_side_angstrom": 10.73, "positions_angstrom": {"O": [[7.855, 1.706, 5.075], [2.877, 2.457, 6.945], [8.6, 4.085, 4.558], [4.501, 6.966, 4.706], [3.826, 4.269, 9.154], [7.698, 9.98, 3.26], [9.54, 6.769, 7.09], [3.741, 1.529, 9.434], [8.349, 8.868, 0.911], [1.866, 6.902, 10.242], [6.414, 10.167, 8.879], [10.105, 6.513, 9.929], [4.985, 5.916, 1.942], [3.022, 10.301, 2.988], [2.203, 5.171, 7.221], [2.655, 5.194, 4.07], [8.57, 4.304, 10.219], [1.05, 10.158, 8.575], [10.227, 4.362, 7.648], [8.062, 1.315, 10.28], [6.171, 2.749, 9.216], [0.09, 9.394, 2.752], [2.777, 7.628, 2.357], [10.402, 1.175, 0.922], [0.289, 1.927, 9.097], [4.648, 3.024, 1.313], [5.807, 8.752, 0.052], [0.194, 5.676, 4.876], [0.445, 9.398, 0.201], [5.648, 1.423, 6.905], [3.257, 9.308, 0.252], [5.675, 4.416, 3.884], [9.214, 8.993, 8.557], [4.552, 6.584, 10.001], [9.372, 7.971, 4.627], [4.608, 7.02, 7.328], [0.635, 1.353, 3.844], [1.598, 7.634, 7.768], [4.916, 9.853, 5.253], [7.093, 6.597, 5.382], [3.965, 9.806, 7.991], [2.468, 4.567, 1.305], [8.819, 1.615, 7.542], [3.194, 2.594, 3.566], [10.269, 10.093, 6.054], [2.32, 1.57, 1.006], [1.87, 8.299, 4.735], [4.995, 4.402, 6.592], [7.965, 6.305, 2.701], [7.716, 4.391, 7.308], [5.705, 1.376, 3.591], [5.39, 0.53, 0.925], [10.437, 3.839, 1.253], [2.215, 0.028, 5.746], [5.419, 8.39, 2.691], [1.383, 4.053, 9.783], [7.612, 3.135, 1.84], [0.123, 6.52, 2.03], [7.24, 6.782, 8.597], [0.309, 2.397, 6.287], [7.234, 9.551, 6.393]], "Sn": [[8.867, 5.551, 8.637], [4.348, 7.599, 0.903], [4.636, 2.915, 7.913], [4.019, 1.197, 2.336], [1.322, 6.643, 3.588], [9.612, 2.575, 10.477], [8.99, 8.593, 6.491], [7.154, 1.191, 8.432], [1.244, 3.366, 7.858], [0.315, 8.295, 9.309], [7.062, 2.976, 3.722], [3.802, 8.697, 3.972], [0.736, 10.176, 4.437], [6.127, 6.503, 3.553], [6.748, 0.005, 4.786], [6.287, 5.851, 7.051], [3.908, 4.368, 2.753], [0.771, 5.474, 0.456], [9.1, 3.147, 6.257], [4.608, 10.322, 9.908], [3.092, 3.143, 10.655], [3.137, 6.312, 8.715]], "Zn": [[5.474, 8.867, 7.146], [6.648, 9.723, 1.621], [0.703, 2.232, 2.194], [1.233, 0.46, 10.288], [1.748, 9.178, 1.594], [6.449, 2.346, 0.45], [3.594, 5.505, 5.747], [7.569, 8.558, 9.779], [8.994, 6.032, 4.626], [9.627, 10.219, 1.151], [2.188, 9.412, 7.208], [10.55, 0.592, 7.565], [3.965, 0.483, 6.476], [8.544, 4.863, 1.51], [0.629, 6.254, 6.631], [1.957, 2.123, 5.075], [8.918, 8.283, 2.768]]}}, "run_times": ["melt and quench on the learned potential PET-MAD-S 1.6 (102 atoms): 6,243 s on 4 vCPUs (Intel Xeon).", "r²SCAN response to a field in our DFT code, 4 runs (100 to 102 atoms): 28 to 35 s each on one H100."]}